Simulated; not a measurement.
{"formula": "NaSnP", "space_group": "P6_3mc", "property": "large polarons", "method": {"name": "r²SCAN+rVV10, by Fröhlich's model and Feynman's solution of it, from the band masses, the Born charges and the vibrations at Γ, with the response to a field in r²SCAN", "program": "dft", "known_error": "In our tests on six simple semiconductors and halides, the electrons' coupling lay within 20% of the value that follows from measurements in five (listed by Devreese, arXiv:cond-mat/0004497) and was half of it in CuCl (whose measured phonon we took from memory), and holes, edges of d or f bands and compounds of Pb, Bi or Po weren't tested."}, "notes": ["Spin–orbit coupling is left out. Where an edge is made of the levels of Sn, other than s levels, it can change that carrier's mass severalfold, and the other values change with the mass.", "Masses are in electron masses, at the polar phonons' energy from each band edge, and α is the Fröhlich coupling. The model leaves out short-range forces, which can trap a carrier whatever its α.", "Here k is in the reciprocal vectors of the cell that is given."], "caution": "Some of these results are doubtful; see the notes after them.", "values": {"electron_frohlich_coupling": 0.465, "electron_polaron_binding_meV": 13, "electron_polaron_mass_m_e": 0.32, "hole_frohlich_coupling": 0.755, "hole_polaron_binding_meV": 22, "hole_polaron_mass_m_e": 0.6, "mean_longitudinal_polar_phonon_meV": 29}, "structure": {"cell": {"a": 3.887, "c": 11.529}, "sites": [["Na", "2b", "1/3", "2/3", 0], ["Sn", "2a", 0, 0, 0.2215], ["P", "2b", "1/3", "2/3", 0.3353]], "relaxed_in": "r²SCAN+rVV10", "starting_structure": "a calculated one from the Materials Project"}, "ground_state": {"method": "r²SCAN+rVV10", "program": "dft", "energy_above_hull_meV_per_atom": 0, "magnetic_order": "none"}, "notes_on_the_results": {"notes": ["ε∞ is 9.00 and ε₀ is 13.3, and 1/ε∞ − 1/ε₀, as a mean over directions, is 0.0369. The longitudinal polar modes that screen most lie between 15 and 40 meV.", "Electrons, at a point near k = (0.4, 0, 0): the conductivity mass is 0.30, and α uses ⟨√m⟩² = 0.31. Summed over the polar modes, α is 0.47, and with a mean phonon of 29 meV the length √(ħ/2mω) is 20.6 Å. The polaron is bound by 13.4 meV, and its mass is 0.32.", "Holes, at a point near k = (0.06, 0.05, 0): the conductivity mass is 0.46, and α uses ⟨√m⟩² = 1.0. Summed over the polar modes, α is 0.75, and with a mean phonon of 29 meV the length √(ħ/2mω) is 11.4 Å. The polaron is bound by 22.0 meV, and its mass is 0.60. With the band's anisotropy, the coupling adds to the polaron's mass, to first order, as α = 1.43 would in a round band. By direction and band, the masses run from about 0.16 to 8.7 or more, so one mass stands for them only roughly.", "Each band within 0.12 eV of an edge is calculated out to 0.4 Å⁻¹ from it, and interpolated smoothly between the calculated directions. The conductivity mass is from the carriers' mean squared speed in those bands, by Boltzmann's weights. Their kT is set to two fifths of the phonons' energy, so that a parabolic band's current would be carried at that energy.", "For the coupling and the range of masses, a band is taken as a parabola in each direction, which understates α and the polaron's mass where it flattens further out. Where it doesn't reach the phonons' energy, the parabola is fitted where it comes nearest to that, and is rough. In the coupling, a split-off band counts by its Boltzmann factor at 300 K, or is left out if it's over 0.04 eV away and flat in some direction. A polaron's mass is the conductivity mass times the factor that Feynman's whole solution gives for the ellipsoid that best fits its band.", "With so narrow a calculated gap, ε∞ and a light band's mass can be far off, and the polarons' values with them.", "The remaining notes are on the crystal's structure and ground state.", "At its size, the gap in r²SCAN+rVV10 is typically 20 to 40% too narrow, by our tests, and can be under half the real one."]}, "run_times": {"this_property": ["r²SCAN+rVV10 finite-difference Γ-point phonons with their ground state (6 atoms, 147 k-points): 9 s on 16 vCPUs (AMD EPYC).", "r²SCAN DFPT permittivity and Born charges with their ground state (6 atoms, 147 k-points, 243-point k-mesh for the density and further k-points of its own for the field's response): 42 s on 4 vCPUs (AMD EPYC).", "r²SCAN+rVV10 single point with band energies, 2 runs (6 atoms, 192 k-points): 6 s (bands at 1 k-point) and 11 s (bands at 91 k-points) on 4 vCPUs (Intel Xeon).", "r²SCAN+rVV10 single point with band energies (6 atoms, 192 k-points, bands at 197 k-points): 4 s on 16 vCPUs (AMD EPYC).", "r²SCAN+rVV10 single point with band energies (6 atoms, 192 k-points, bands at 197 k-points): 42 s on 4 vCPUs (Intel Xeon).", "Together these used 10 vCPU-minutes."]}}